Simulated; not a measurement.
{"series": "On surfaces of GaF₃, Al(CH₃)₃ hands one CH₃ to a metal atom, and leaves with one of the surface's halogen atoms", "what_changes": "the face or the site", "about": "These values are gathered from the members' own records, and the series may have further members that aren't given here. A pair of members is compared in the methods that have both. The methods disagree on it if two put it in opposite orders, each by more than any stated margin, and it's otherwise too close to tell if one is within that margin. Signs are counted likewise. A percentage is null where the mean size is within the margin. Agreement between methods doesn't show that they're right.", "quantities": [{"quantity": "the adsorption energy, in eV", "methods_and_checks": ["A model of a step in thermal atomic layer etching. Materials and reagents are varied systematically, so this pair needn't be a known or workable etch. A star marks what is bound to the surface. Each gas is the one written molecule, though some would condense or form dimers, as those of Al and Ga do strongly. Plane-wave PAW DFT on slabs in the DFT code, with no zero-point terms. A learned potential proposed the structures, r²SCAN+rVV10 converged them, and any other method is a single point on those. This sort missed our check against the temperatures at which chlorosilanes begin to exchange Cl for F on fluoride powders, which tests only an order. Over 14 cases, the path's highest point over the free reagent in r²SCAN+rVV10 put 16 of 22 like pairs (73%) in the measured order, where the mark was 75% and chance gives 50%. No other reagent or sort of surface was tested. Si(CH₃)₄, which doesn't react, lay above SiCl₄ on 5 of the 5 fluorides that have both values, where the mark was 5 of 6. No single step's measured barrier was found. RPBE has no dispersion term, so can put a state that dispersion binds, as it does a large adsorbed molecule, far too high. The methods' agreement is therefore also counted without it. A search with twice the effort and another seed led DFT to a highest saddle or a product over 0.1 eV lower in 8 of 28 repeated cases (by up to 1.19 eV), and to another sort of outcome in 3. On bare oxides alone, it found a lower one in 4 of 7. "], "members": [{"member": "GaF₃(01-12) at its fivefold site", "note": "F* + Al(CH₃)₃ → CH₃* + AlF(CH₃)₂. The gas is bound as an adduct, by its Al to the surface's F. A ligand has all but passed to the surface. Its own record lists a doubt.", "r²SCAN+rVV10": -2.54, "HSE06-D3(BJ)": -2.38, "rev-vdW-DF2": -2.24, "RPBE": -1.2, "ωB97M-V": -2.47}, {"member": "GaF₃(01-12) at its sixfold site", "note": "F* + Al(CH₃)₃ → CH₃* + AlF(CH₃)₂. The gas is bound as an adduct, by its Al to the surface's F. A ligand has all but passed to the surface. Its own record lists a doubt.", "r²SCAN+rVV10": -2.53, "HSE06-D3(BJ)": -2.37, "rev-vdW-DF2": -2.24, "RPBE": -1.18, "ωB97M-V": -2.47}], "agreement": {"margin": 0.03, "all methods but RPBE": {"on_each_member's_sign": {"agree": 2, "disagree": 0}, "on_each_pair's_order": {"agree": 0, "disagree": 0, "too_close_to_tell": 1}}, "all methods": {"on_each_member's_sign": {"agree": 2, "disagree": 0}, "on_each_pair's_order": {"agree": 0, "disagree": 0, "too_close_to_tell": 1}}, "HSE06-D3(BJ) against r²SCAN+rVV10": {"on_each_member's_sign": {"agree": 2, "disagree": 0}, "on_each_pair's_order": {"agree": 0, "disagree": 0, "too_close_to_tell": 1}, "mean_difference": 0.16, "mean_absolute_difference_as_percent_of_the_mean_size": 6.3, "mean_absolute_difference_in_changes_between_members_as_percent_of_their_mean_size": null}, "rev-vdW-DF2 against r²SCAN+rVV10": {"on_each_member's_sign": {"agree": 2, "disagree": 0}, "on_each_pair's_order": {"agree": 0, "disagree": 0, "too_close_to_tell": 1}, "mean_difference": 0.295, "mean_absolute_difference_as_percent_of_the_mean_size": 11.6, "mean_absolute_difference_in_changes_between_members_as_percent_of_their_mean_size": null}, "ωB97M-V against r²SCAN+rVV10": {"on_each_member's_sign": {"agree": 2, "disagree": 0}, "on_each_pair's_order": {"agree": 0, "disagree": 0, "too_close_to_tell": 1}, "mean_difference": 0.065, "mean_absolute_difference_as_percent_of_the_mean_size": 2.6, "mean_absolute_difference_in_changes_between_members_as_percent_of_their_mean_size": null}, "RPBE against r²SCAN+rVV10": {"on_each_member's_sign": {"agree": 2, "disagree": 0}, "on_each_pair's_order": {"agree": 0, "disagree": 0, "too_close_to_tell": 1}, "mean_difference": 1.34, "mean_absolute_difference_as_percent_of_the_mean_size": 53.1, "mean_absolute_difference_in_changes_between_members_as_percent_of_their_mean_size": null}}}, {"quantity": "the reaction energy, in eV", "methods_and_checks": ["A model of a step in thermal atomic layer etching. Materials and reagents are varied systematically, so this pair needn't be a known or workable etch. A star marks what is bound to the surface. Each gas is the one written molecule, though some would condense or form dimers, as those of Al and Ga do strongly. Plane-wave PAW DFT on slabs in the DFT code, with no zero-point terms. A learned potential proposed the structures, r²SCAN+rVV10 converged them, and any other method is a single point on those. This sort missed our check against the temperatures at which chlorosilanes begin to exchange Cl for F on fluoride powders, which tests only an order. Over 14 cases, the path's highest point over the free reagent in r²SCAN+rVV10 put 16 of 22 like pairs (73%) in the measured order, where the mark was 75% and chance gives 50%. No other reagent or sort of surface was tested. Si(CH₃)₄, which doesn't react, lay above SiCl₄ on 5 of the 5 fluorides that have both values, where the mark was 5 of 6. No single step's measured barrier was found. RPBE has no dispersion term, so can put a state that dispersion binds, as it does a large adsorbed molecule, far too high. The methods' agreement is therefore also counted without it. A search with twice the effort and another seed led DFT to a highest saddle or a product over 0.1 eV lower in 8 of 28 repeated cases (by up to 1.19 eV), and to another sort of outcome in 3. On bare oxides alone, it found a lower one in 4 of 7. "], "members": [{"member": "GaF₃(01-12) at its fivefold site", "note": "F* + Al(CH₃)₃ → CH₃* + AlF(CH₃)₂. Its own record lists a doubt.", "r²SCAN+rVV10": -0.55, "HSE06-D3(BJ)": -0.52, "rev-vdW-DF2": -0.71, "RPBE": -0.48, "ωB97M-V": -0.59}, {"member": "GaF₃(01-12) at its sixfold site", "note": "F* + Al(CH₃)₃ → CH₃* + AlF(CH₃)₂. Its own record lists a doubt.", "r²SCAN+rVV10": -1.29, "HSE06-D3(BJ)": -1.3, "rev-vdW-DF2": -1.43, "RPBE": -1.26, "ωB97M-V": -1.34}], "agreement": {"margin": 0.03, "all methods but RPBE": {"on_each_member's_sign": {"agree": 2, "disagree": 0}, "on_each_pair's_order": {"agree": 1, "disagree": 0}}, "all methods": {"on_each_member's_sign": {"agree": 2, "disagree": 0}, "on_each_pair's_order": {"agree": 1, "disagree": 0}}, "HSE06-D3(BJ) against r²SCAN+rVV10": {"on_each_member's_sign": {"agree": 2, "disagree": 0}, "on_each_pair's_order": {"agree": 1, "disagree": 0}, "mean_difference": 0.01, "mean_absolute_difference_as_percent_of_the_mean_size": 2.2, "mean_absolute_difference_in_changes_between_members_as_percent_of_their_mean_size": 5.4}, "rev-vdW-DF2 against r²SCAN+rVV10": {"on_each_member's_sign": {"agree": 2, "disagree": 0}, "on_each_pair's_order": {"agree": 1, "disagree": 0}, "mean_difference": -0.15, "mean_absolute_difference_as_percent_of_the_mean_size": 16.3, "mean_absolute_difference_in_changes_between_members_as_percent_of_their_mean_size": 2.7}, "ωB97M-V against r²SCAN+rVV10": {"on_each_member's_sign": {"agree": 2, "disagree": 0}, "on_each_pair's_order": {"agree": 1, "disagree": 0}, "mean_difference": -0.045, "mean_absolute_difference_as_percent_of_the_mean_size": 4.9, "mean_absolute_difference_in_changes_between_members_as_percent_of_their_mean_size": 1.4}, "RPBE against r²SCAN+rVV10": {"on_each_member's_sign": {"agree": 2, "disagree": 0}, "on_each_pair's_order": {"agree": 1, "disagree": 0}, "mean_difference": 0.05, "mean_absolute_difference_as_percent_of_the_mean_size": 5.4, "mean_absolute_difference_in_changes_between_members_as_percent_of_their_mean_size": 5.4}}}]}